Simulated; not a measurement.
{"formula": "FeP2O7", "space_group": "Cc", "property": "refractive index and optical absorption", "method": {"name": "r²SCAN+U by independent particles, moved to HSE06's gap, without excitons, local fields, phonons or spin–orbit coupling", "program": "dft", "known_error": "We have no test on magnets, and in our tests on 54 other crystals with direct gaps over 1.2 eV, it missed the refractive index measured below the gap by 3% on average."}, "notes": ["The onsets share the error of HSE06's gap. In our tests on 44 magnetic insulators of 3d metals, HSE06 missed the measured gap, mostly an edge of absorption, by 0.7 eV on average, and was usually too wide.", "The remaining notes are on the crystal's structure and ground state.", "In our tests on oxides, the gap in r²SCAN with a U missed measured ones by 0.5 eV on average, and was about as often too wide as too narrow.", "r²SCAN+U can choose the wrong magnetic order, or give one to a crystal that really has none."], "caution": "Some of these results are doubtful; see the notes after them.", "structure": {"cell": {"a": 6.949, "b": 8.19, "c": 9.553, "beta": 108.17}, "sites": [["Fe", "4a", 0, 0.1805, 0], ["P", "4a", 0.1351, 0.4717, 0.2422], ["P", "4a", 0.2423, -0.0022, 0.3084], ["O", "4a", 0.0761, 0.0382, 0.167], ["O", "4a", 0.168, 0.3527, 0.1307], ["O", "4a", 0.1788, 0.1417, 0.8898], ["O", "4a", 0.1147, 0.3618, 0.6637], ["O", "4a", 0.2935, 0.4761, 0.3909], ["O", "4a", 0.318, 0.1442, 0.4058], ["O", "4a", 0.4254, 0.0801, 0.7634]], "relaxed_in": "r²SCAN+U (U = 2.5 eV on Fe)", "starting_structure": "a calculated one from the Alexandria database"}, "values": {"refractive_index_at_long_wavelengths": 1.85, "electronic_permittivity": 3.41, "refractive_index_at_589_nm": 2.23, "refractive_index_at_589_nm_by_polarisation": {"at 19° from a": 1.74, "at 37° from c": 2.19, "along b": 2.66}, "birefringence_at_long_wavelengths": 0.373, "birefringence_at_589_nm": 0.913, "abbe_number": null, "onset_of_direct_absorption_at_1_per_μm_eV": 2.2, "onset_above_band_gap_eV": 0.04, "onset_of_direct_absorption_at_10_per_μm_eV": 2.26, "direct_absorption_at_589_nm_per_μm": 0, "efficiency_of_an_ideal_solar_cell_0.5_μm_thick_by_direct_absorption_percent": 18.2}, "ground_state": {"method": "r²SCAN+U", "program": "dft", "energy_above_hull_meV_per_atom": 139, "magnetic_order": "antiferromagnetic"}, "notes_on_the_results": {"notes": ["Every transition is moved up by 1.26 eV, which makes the least direct gap 2.20 eV, as in HSE06. The band gap in HSE06 is 2.16 eV, and without phonons nothing is absorbed between the two.", "The transition across r²SCAN+U's least direct gap is weak: its Kane energy 2|p|²/m is 0.02 eV, as a mean over polarisations. No transition at that point up to 3.0 eV higher has a mean Kane energy of 1 eV. But absorption is strong just above that gap, so the transition across the least direct gap doesn't describe the edge.", "The polarisations' onsets lie close together: their spread, from where one reaches 1 per μm to where all do, is 0.08 eV.", "Up to 9 eV, the mean ε₂, smoothed by 0.1 eV, has peaks of 2.7 at 2.4 eV, 1.4 at 3.7 eV and 2.2 at 4.7 eV.", "The mean index doesn't rise from 656 nm to 486, where it is 2.05 and 2.04, so it has no Abbe number.", "Sunlight (AM1.5G) offers 11.4 mA/cm² above the band gap of 2.16 eV, of which a film 500 nm thick on a mirror, with no reflection at its front, absorbs 10.6. With only the radiative loss of a perfect absorber with that gap, a film's efficiency would be 18.2%. That is as uncertain as the absorption near the edge.", "The shift exceeds the gap that it corrects, so the strength of the absorption near the edge is uncertain. Where that absorption is strong, the index is uncertain too, even at long wavelengths. In a magnet one shift for all transitions is crude, and those within an ion's own shell, which colour many such crystals, are missing.", "The remaining notes are on the crystal's structure and ground state.", "The crystal's relaxation moved far from the starting structure.", "Another structure of this formula, one from the Materials Project in space group P2_1/c, lies 41 meV per atom below the crystal."]}, "run_times": {"this_property": ["HSE06 single point with band energies (40 atoms, 20 k-points, bands at 9 k-points, spin-polarised): 4.4 min on 16 vCPUs (Intel Xeon).", "r²SCAN+U single point with independent-particle optics (40 atoms, 72 k-points, 270 bands, k·p interpolation between the k-points, spin-polarised): 4.0 min on 16 vCPUs (Intel Xeon).", "r²SCAN+U single point with independent-particle optics (40 atoms, 72 k-points, 1 k-point for the optics, 71 empty bands, spin-polarised): 3.8 min on 16 vCPUs (Intel Xeon).", "Together these used 3.2 vCPU-hours."]}}